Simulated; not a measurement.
{"step": "H in the O vacancy + H on a nearby anion → the vacancy + H₂, in a cell of charge +2", "site": "a vacancy of O", "place": "0.3 Å into the amorphous HfO₂ from interface 1, the upper (001) face of Si under HfO₂", "stack": "HfO₂ on Si(001)", "series": ["the reactions of one O vacancy (at O105, a vacancy of O) in a stack of HfO₂ on Si(001), by the reagent", "the step H in the O vacancy + H on a nearby anion → the vacancy + H₂, in a cell of charge +2, at the O vacancy of amorphous HfO₂ in a stack of HfO₂ on Si(001), by its depth at interface 1, the upper (001) face of Si under HfO₂"], "model": "The clean cell has 237 atoms and is 10.9 × 10.9 Å in the plane. It repeats 17 Å of Si and 14 Å of amorphous HfO₂, with no vacuum. The cell is a periodic stack of 17 Å of Si(001), at its own r²SCAN lattice in the plane, and 14 Å of amorphous HfO₂, of about 10.0 g/cm³. The channel's two faces have 24 Si–O and 4 Si–H bonds, and 2 Si–Si between their own atoms. The film has just enough oxygen to close every shell. The learned potentials NEP89 and PET-MAD melted the film and cooled it over about 160 ps, with restraints that kept the faces' chosen bonds, the layers and a small dipole, and kept it from crystallising. It was chosen from several such quenches for a clean gap and a weak field in the channel, in r²SCAN. r²SCAN made and undid 24 defects in it, to let it settle, and relaxed its atoms and its period. A real interface has many local structures, and this is only one model.", "method": "Plane-wave PAW DFT in our DFT code, with waves that fade out about a cutoff of 510 eV and end at 561, the one k-point (¼, ¼, ¼) and 0.01 eV of Gaussian smearing. A model of springs sketched routes for this step, with its possible partners and the sides from which they meet. PET-MAD and another learned potential followed those, and proposed 7 routes. The meta-GGA r²SCAN took a single point at each one's top, and relaxed the ends of each, with all atoms free in a fixed lattice. It ran a climbing-image nudged elastic band of five inner images on 2 of them, and the one with about the lowest top is given, with a preference for the named bonds and for low ends. The values in the screened hybrid HSE06 and the double range-separated hybrid HISS are single points on r²SCAN's structures. A charge's periodic images are removed by this study's own solution of Komsa and Pasquarello's model for layered dielectrics. A band edge is the bulk's in the same functional, lined up by the potential in its layer. Every functional's start, top and end were solved with a search for lower electronic states. This is one step at one site of one model, and another mechanism can be lower. The energies have no vibrations, tunnelling or temperature.", "known_errors": "Against 10 measured activation energies of H₂'s reaction with dangling bonds and of the H's loss, with zero-point terms, HSE06 was 0.35 eV off on average (16% of their size). That missed our marks, but beat predicting no change between like cases. The others' mean misses were: HISS 0.36 eV (17%), r²SCAN 0.39 eV (18%). At the Si and Ge of a channel, its barriers counted from H₂ in the gas were on average 0.33 eV too low (21%), and its energies to free an H atom 0.48 eV too high (18%). Some of the measured barriers count from H₂ dissolved in the oxide, which could move that first error by 0.1 eV (6%) either way. Those are all in Si, SiGe, SiC or SiO₂, and no other material's, passivant's or step's energy was checked. In 162 cases drawn at random, a wider search from another seed found a top over 0.1 eV lower in r²SCAN for 11, by up to 1.05 eV (65% of its barrier). In 124 cases, VASP's r²SCAN barrier on the same structures differed by 0.01 eV on average (0.9%).", "notes": ["The hybrids' values are single points on r²SCAN's path.", "In HSE06, HISS and r²SCAN the top has two holes in the stack's own bands, or on atoms further from the site. Its energy then may depend on this thin cell, so no barrier or reaction energy uses it.", "In HSE06, HISS and r²SCAN the end has two holes in the stack's own bands, or on atoms further from the site. Its energy then may depend on this thin cell, so no barrier or reaction energy uses it."], "conventions": "The reaction energy is the end's less the start's. Each is this route's own local minimum, with the reactants or the products side by side, and their lowest form can lie well under it. Atoms keep their numbers in the clean stack, but for added ones and the site's own H, which follow those, and z runs across the layers. Each near atom is given in one periodic image, so a bond may cross the cell's edge. An IAO charge is an atom's charge in our DFT code's intrinsic atomic orbitals. This thin cell's gap is wider than the bulk's, so it can hold a carrier on atoms that it would leave in a thick layer.", "bonds_in_r²SCAN": {"broken": ["Si98–H238", "Si103–H238", "O128–Hf217", "O214–H239"], "formed": ["Si98–Si103", "O114–Hf163", "Hf136–O214", "H238–H239"]}, "paths": {"r²SCAN": {"distance_along_it_angstrom": [0.0, 1.21, 2.46, 3.43, 4.79, 6.28, 7.89], "uncorrected_energy_eV": [0.0, 0.82, 1.27, 1.5, 1.7, 1.08, 0.64], "lengths_angstrom": {"Si98–Si103": [3.44, 3.21, 2.5, 2.47, 2.6, 2.65, 2.63], "Si98–H238": [1.64, 2.18, 2.58, 2.36, 2.42, 2.72, 3.06], "Si103–H238": [1.83, 1.59, 1.59, 1.88, 2.43, 2.7, 3.09], "O114–Hf163": [2.9, 3.12, 3.28, 3.19, 2.8, 2.35, 2.42], "O114–H239": [1.45, 1.07, 1.0, 0.98, 1.17, 1.98, 2.78], "O128–Hf217": [2.56, 2.5, 2.85, 2.95, 2.92, 2.93, 2.9], "Hf136–O214": [3.23, 3.3, 2.91, 2.37, 2.25, 2.27, 2.23], "Hf138–H238": [3.47, 2.87, 2.36, 2.01, 1.92, 2.66, 3.29], "O214–H239": [1.02, 1.37, 1.58, 2.07, 2.33, 2.51, 3.47], "H238–H239": [3.0, 2.41, 2.17, 1.68, 0.99, 0.75, 0.75]}}}, "hydrogen's_vibrations_in_r²SCAN": {"moving_atoms_with_all_others_held": ["H238", "H239"], "harmonic_modes_per_cm": {"start": [633, 815, 1104, 1111, 1414, 2515], "top": ["77i", 674, 943, 1292, 1579, 1963], "end": [305, 375, 414, 522, 673, 4272]}, "zero_point_energy_to_add_eV": {"barrier": {"H": -0.071, "D": -0.05}, "reverse_barrier": {"H": -0.007, "D": -0.005}, "reaction_energy": {"H": -0.064, "D": -0.045}}}, "electrons_in_HSE06": {"gap of Si, eV": 1.13, "start": {"iao_charges": {"H238": -0.18, "H239": 0.36, "Si98": 0.73, "Si103": 0.82, "Hf138": 1.53, "O114": -0.88}, "localised orbitals over the valence edge of Si": [{"eV": 1.36, "spin": "both", "filling": 0.0, "largest_shares": {"Si103": 0.14, "Si98": 0.1, "H238": 0.1, "Si90": 0.03}}]}, "top": {"iao_charges": {"H238": -0.24, "H239": 0.26, "Si98": 0.56, "Si103": 0.57, "Hf138": 1.42, "O114": -0.84}}, "end": {"iao_charges": {"H238": 0.04, "H239": -0.02, "Si98": 0.51, "Si103": 0.61, "Hf138": 1.5, "O114": -0.9}}}, "ends_in_r²SCAN": {"start": [{"atom": "H238", "bonds_angstrom": {"Si98": 1.643, "Si103": 1.826}, "bond_angles_degrees": [165.9]}, {"atom": "H239", "bonds_angstrom": {"O214": 1.022}}, {"atom": "Si98", "bonds_angstrom": {"H238": 1.643, "O109": 1.655, "Si90": 2.353, "Si89": 2.381}, "bond_angles_degrees": [99.3, 101.4, 103.8, 111.7, 114.4, 122.3]}, {"atom": "Si103", "bonds_angstrom": {"O114": 1.614, "H238": 1.826, "Si92": 2.351, "Si93": 2.361}, "bond_angles_degrees": [91.9, 96.2, 102.7, 113.8, 118.6, 123.2]}, {"atom": "Hf138", "bonds_angstrom": {"O200": 2.02, "O177": 2.058, "O144": 2.064, "O226": 2.124, "O214": 2.253, "O189": 2.293, "O109": 2.499}}, {"atom": "O114", "bonds_angstrom": {"Si103": 1.614, "Hf154": 2.364}, "bond_angles_degrees": [127.5]}], "end": [{"atom": "H238", "bonds_angstrom": {"H239": 0.749}}, {"atom": "H239", "bonds_angstrom": {"H238": 0.749}}, {"atom": "Si98", "bonds_angstrom": {"O109": 1.668, "Si90": 2.423, "Si89": 2.443, "Si103": 2.629}, "bond_angles_degrees": [101.7, 105.7, 108.3, 109.4, 114.9, 115.7]}, {"atom": "Si103", "bonds_angstrom": {"O114": 1.639, "Si93": 2.395, "Si92": 2.444, "Si98": 2.629}, "bond_angles_degrees": [97.5, 98.3, 102.5, 115.7, 117.2, 121.9]}, {"atom": "Hf138", "bonds_angstrom": {"O200": 2.027, "O177": 2.042, "O144": 2.043, "O226": 2.163, "O214": 2.227, "O189": 2.333, "O109": 2.413}}, {"atom": "O114", "bonds_angstrom": {"Si103": 1.639, "Hf163": 2.42, "Hf154": 2.544}, "bond_angles_degrees": [90.1, 124.7, 143.6]}]}, "near_atoms_in_r²SCAN_angstrom": {"start": {"H239": [0.25, 0.49, 0.7], "H238": [-0.65, -0.89, -1.81], "O114": [0.9, 0.89, -0.53], "Si103": [0.58, 0.44, -2.05], "O214": [0.15, 0.2, 1.67], "Hf138": [-0.63, -1.91, 1.51], "O177": [1.42, -1.95, 1.28], "Hf163": [2.36, -0.09, 1.77], "O144": [-2.13, -0.52, 1.8], "Si98": [-1.78, -2.07, -2.01], "O192": [-0.7, 2.91, 0.84], "Hf182": [-1.3, 1.68, 2.43], "O109": [-2.08, -2.5, -0.44], "O191": [1.97, 2.06, 1.85], "Hf154": [1.38, 3.07, 0.24], "O115": [2.43, 2.69, -1.42], "Si92": [-0.79, 1.82, -3.37], "H111": [-2.32, 3.07, -0.78], "Si93": [1.99, -0.98, -3.29], "O226": [-0.19, -3.96, 1.18], "O200": [-0.41, -2.07, 3.51], "Si100": [-2.63, 2.67, -2.17], "Hf136": [0.44, -0.6, 4.79], "O189": [-2.43, -3.07, 2.31], "O110": [-4.54, 0.45, -0.54], "Si89": [-3.36, -0.88, -3.33], "Hf171": [-2.92, -1.17, 3.57], "Si99": [-4.26, 0.9, -2.07], "Hf166": [1.73, -4.19, 2.03], "Si90": [-0.66, -3.71, -3.27], "Hf141": [-3.53, -3.56, 0.67], "Si84": [-2.03, 0.41, -4.8], "Si85": [0.62, -2.3, -4.72], "Hf148": [-1.39, -4.16, 4.0], "O128": [1.71, -1.69, 5.82], "Hf217": [3.12, -1.68, 7.96]}, "top, those over 0.1 Å from the start": {"H239": [0.0, 0.0, 0.0], "H238": [-0.81, -0.58, 0.05], "O114": [0.86, 0.59, -0.55], "Si103": [0.3, 0.03, -2.04], "O214": [0.23, 0.09, 2.32], "Hf138": [-0.69, -1.82, 1.51], "O144": [-2.17, -0.42, 1.87], "Si98": [-1.53, -1.82, -1.91], "Si92": [-0.77, 1.71, -3.33], "O200": [-0.56, -2.08, 3.58], "Hf136": [0.4, -0.43, 4.5], "Hf166": [1.66, -4.09, 2.02], "O128": [1.42, -1.68, 5.7], "Hf217": [3.17, -1.65, 8.04]}, "end, those over 0.1 Å from the start": {"H239": [-1.77, 1.12, -0.33], "H238": [-2.19, 0.57, -0.04], "O114": [0.95, 0.6, -0.3], "Si103": [0.34, 0.06, -1.73], "O214": [0.21, 0.04, 2.31], "Hf163": [2.21, -0.08, 1.65], "Si98": [-1.51, -1.8, -1.84], "O109": [-2.02, -2.4, -0.37], "O115": [2.35, 2.62, -1.43], "Si92": [-0.73, 1.71, -3.18], "H111": [-2.42, 3.17, -0.78], "Si93": [1.92, -0.98, -3.21], "O200": [-0.51, -2.16, 3.54], "Hf136": [0.43, -0.46, 4.47], "O110": [-4.64, 0.45, -0.56], "Si89": [-3.28, -0.89, -3.25], "Si90": [-0.68, -3.62, -3.21], "O128": [1.46, -1.7, 5.66]}}, "other_routes_in_r²SCAN": ["Its top lies 0.78 eV under the given one's, and in it Si103–H238 doesn't change as named."], "run_times": ["r²SCAN relaxation in our DFT code (237 atoms): 120 s on 16 vCPUs (AMD EPYC).", "r²SCAN single point with a search for lower states in our DFT code, 4 runs (237 to 238 atoms): 243 to 621 s each on 16 vCPUs (AMD EPYC).", "sketches of the reaction's routes from a model of springs: 5 s on 2 vCPUs (AMD EPYC).", "searches for saddles and their ends with a learned potential, and not DFT (238 atoms): 55 s on one shared H100.", "r²SCAN single point in our DFT code, 7 runs (238 atoms): 59 to 206 s each on 16 vCPUs (AMD EPYC, Intel Xeon).", "r²SCAN relaxation of a reaction's end in our DFT code, 14 runs (238 atoms): 136 to 1,472 s each on 16 vCPUs (AMD EPYC, Intel Xeon, Intel Xeon Platinum 8259CL).", "search of the reaction's routes with the learned potential PET-MAD (238 atoms): 444 s on 16 vCPUs (Intel Xeon).", "r²SCAN elastic band in our DFT code, 2 runs (238 atoms): 1,816 to 2,083 s each on 16 vCPUs (AMD EPYC, Intel Xeon).", "HSE06 single point with a search for lower states in our DFT code, 4 runs (237 to 238 atoms): 1,424 to 3,723 s each on 32 vCPUs (AMD EPYC, AMD EPYC 9755, Intel Xeon).", "HISS single point with a search for lower states in our DFT code, 3 runs (238 atoms): 1,539 to 6,611 s each on 32 vCPUs (AMD EPYC, Intel Xeon).", "HISS single point with a search for lower states in our DFT code (237 atoms): 79 s on one H100.", "r²SCAN displacements of hydrogen in our DFT code, 3 runs (238 atoms): 603 to 893 s each on 16 vCPUs (AMD EPYC, AMD EPYC 9755, Intel Xeon)."]}